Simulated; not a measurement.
{"formula": "Mg7PtGe2", "space_group": "P3m1", "property": "optical response and colour of a metal", "method": {"name": "r²SCAN", "program": "dft", "known_error": "In our tests on 21 metals, its reflectance near 633 nm missed the measured one by 4 percentage points in the median, but by 19 to 28 in copper, TiN and AuAl₂, and in an earlier test by 38 in VN."}, "notes": ["The spectrum is that of independent particles, without local fields or spin–orbit coupling. The free electrons' damping isn't calculated, but taken as 0.1 eV. The transitions between bands are smeared by 0.1 eV, and their lifetimes, which would smooth peaks and dips, are left out.", "A reflectance is a flat surface's at normal incidence, and the colour is that of its mirror reflection in daylight. They and ε are means over polarisations. The film is free-standing and has that mean ε, and the sunlight is AM1.5G. The sphere is far smaller than the wavelength, and a value for a range is a mean over photon energy.", "The lowest plasmon is taken as the first energy at which ε₁ rises through zero with an ε₂ under 2, or under 5 if that zero is sharp. The strongest peak of energy loss can lie far higher. Over 8 eV ε₁ often grazes zero, so the plasmon can be many eV wide, and another zero could have counted. Its energy hasn't been tested against measurement."], "structure": {"cell": {"a": 4.508, "c": 11.51}, "sites": [["Mg", "1a", 0, 0, 0], ["Mg", "1a", 0, 0, 0.2449], ["Mg", "1a", 0, 0, 0.5336], ["Mg", "1b", "1/3", "2/3", 0.36], ["Mg", "1b", "1/3", "2/3", 0.8661], ["Mg", "1c", "2/3", "1/3", 0.1289], ["Mg", "1c", "2/3", "1/3", 0.6942], ["Pt", "1b", "1/3", "2/3", 0.1156], ["Ge", "1a", 0, 0, 0.768], ["Ge", "1c", "2/3", "1/3", 0.4461]], "relaxed_in": "r²SCAN", "starting_structure": "a calculated one from the Alexandria database"}, "values": {"unscreened_plasma_energy_of_free_electrons_eV": 3.61, "least_unscreened_plasma_energy_over_polarisations_eV": 3.34, "polarisation_of_plasmon_and_onset": "across c", "lowest_plasmon_eV": 13.32, "interband_onset_eV": null, "reflectance_percent": {"450 nm": 56, "550 nm": 51, "633 nm": 42, "650 nm": 42}, "permittivity_at_633_nm": {"ε1": 13, "ε2": 13}, "interband_ε2": {"0.5 eV": 26, "0.75 eV": 25, "1 eV": 17, "1.25 eV": 10, "1.5 eV": 10, "2 eV": 14, "3 eV": 24, "5 eV": 6.1}, "colour_CIELAB": {"L*": 76, "a*": -4, "b*": -6, "C*": 7}, "sunlight_absorbed_by_an_opaque_piece_percent": 51, "daylight_through_a_10_nm_film_percent": 21, "width_of_hyperbolic_range_eV": 0.0, "absorption_of_a_small_sphere_in_water_um2_per_um3": {"400 to 700 nm": 8.7, "700 to 1350 nm": 7.2}, "mean_interband_ε2_from_800_to_2500_nm": 17}, "ground_state": {"method": "r²SCAN", "program": "dft", "energy_above_hull_meV_per_atom": 68, "magnetic_order": "none"}, "notes_on_the_results": {"notes": ["The free electrons' plasma energy is 3.61 eV (3.7 across c and 3.3 along c). The plasmon is given for light polarised across c, where the crystal conducts best. That polarisation's ε₁ first rises through zero at 1.24 eV, but with an ε₂ of 11 that is too damped to count as a plasmon. The lowest zero that is sharp, or has little loss, is the plasmon at 13.32 eV.", "Up to 8 eV, the mean ε₂ of the transitions between bands has local peaks of 26 at 0.6 eV and 28 at 2.8 eV. For light polarised across c, the ε₂ of the transitions between bands is already over 1 at 0.3 eV, the lowest energy that is looked at, so no onset is given. A clear window, in which it stays under 1 just above the plasmon, is looked for only where the plasmon lies under 5 eV.", "At 633 nm, depending on the polarisation, it reflects 39% across c and 48% along c, a contrast of 8 points by the unrounded values.", "Between 0.5 and 5 eV, a small sphere of it in water absorbs with its most prominent peak at 1.24 eV, where its cross-section for each volume is 9.4 μm² per μm³ and ε is 0.08 + 11i for the polarisation that absorbs most. By 5 eV that cross-section has risen further, to 85. The sphere's plasmon needs ε₁ near −3.5 and a small ε₂.", "From 1.06 eV to 1.23 eV, ε₁ is negative for one polarisation and positive for another, and that is the widest of several such stretches. But to count as hyperbolic it has to be larger in size than ε₂ in both, and no such range is 0.05 eV wide. Within that stretch it comes nearest at 1.13 eV, where ε is −3.5 + 14i across c and 3.1 + 11i along c."]}, "run_times": {"this_property": ["r²SCAN single point with independent-particle optics (10 atoms, 400 k-points, 123 bands, k·p interpolation between the k-points): 87 s on 4 vCPUs (AMD EPYC)."]}}